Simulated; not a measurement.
{"formula": "Y2Rh5Ge2Bi", "space_group": "P4/mbm", "property": "plasma frequency and Fermi velocity", "method": {"name": "r²SCAN", "program": "The DFT code and BoltzTraP2 26.3.1", "known_error": "In our tests on 28 metals, its plasma frequencies missed the measured ones by 13% in the median and were mostly too high, most of all in the magnets Fe and FeSn, at 1.7 and 2.6 times the measured."}, "notes": ["BoltzTraP2 interpolated the bands from 420 irreducible k-points. The sums over the Fermi surface are at 300 K, without spin–orbit coupling. The plasma frequency is Drude's, unscreened. All electrons are taken to have one mean free path λ, which isn't calculated. Correlations that make electrons heavier are left out."], "structure": {"cell": {"a": 9.858, "c": 3.641}, "sites": [["Y", "4g", 0.1761, 0.6761, 0], ["Rh", "2c", 0, 0.5, 0.5], ["Rh", "8j", 0.0691, 0.2176, 0.5], ["Ge", "4g", 0.3794, 0.8794, 0], ["Bi", "2a", 0, 0, 0]], "relaxed_in": "r²SCAN", "starting_structure": "a calculated one from the Alexandria database"}, "values": {"plasma_frequency_eV": 3.47, "rms_fermi_velocity_1e5_m_per_s": 3.47, "resistivity_times_mean_free_path_1e-16_ohm_m2": 16.9, "lowest_plasma_frequency_eV": 2.21, "highest_plasma_frequency_eV": 5.13, "resistivity_times_mean_free_path_along_best_axis_1e-16_ohm_m2": 8.68, "resistivity_times_mean_free_path_along_worst_axis_1e-16_ohm_m2": 32.3}, "ground_state": {"method": "r²SCAN", "program": "dft", "energy_above_hull_meV_per_atom": 56, "magnetic_order": "none"}, "notes_on_the_results": {"notes": ["The plasma frequency is 2.21 eV in the ab plane and 5.13 along c, with a root mean square of 3.47. On their own k-mesh, these sums have 0.68 states per eV and atom at the Fermi level.", "The resistivity times λ is 32.3 × 10⁻¹⁶ Ω m² in the ab plane and 8.68 along c, with a harmonic mean of 16.9."]}, "run_times": {"this_property": ["r²SCAN single point with band energies, 7 runs (20 atoms, 126 k-points): from 23 s (bands at 36 k-points) to 1.7 min (bands at 320 k-points) on 16 vCPUs (Intel Xeon), summing to 7.0 min.", "BoltzTraP2, band interpolation and Boltzmann transport, 4 runs (20 atoms, 12 bands): from 3 s (170 irreducible k-points) to 4 s (420 irreducible k-points) on 4 vCPUs (AMD EPYC), summing to 15 s.", "Together these used 1.9 vCPU-hours."]}}